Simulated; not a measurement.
{"formula": "Mg3Ni2Ga", "space_group": "Fd-3m", "property": "electric field gradients and quadrupole couplings", "method": {"name": "r²SCAN", "program": "our DFT code", "known_error": "In our tests on 74 crystals, 83 quadrupole couplings of various elements lay typically 10% from the measured ones, and within 25% four times in five, though small ones can be far off."}, "notes": ["The gradients are for atoms at rest. Vzz is the tensor's principal value of largest size. A coupling is the size of eQVzz/h, for the isotope's tabulated quadrupole moment Q (Stone, IAEA, INDC(NDS)-0833, 2021).", "The gradient at Ni is less sure than the known error says. In our repeats of gradients over 0.3 × 10²¹ V/m² that passed our other checks, our DFT code's and VASP's sizes differed by over a quarter at 17 of 48 sites of Ni and 12 of 44 of Ir, against 4% of all others."], "caution": "Some of these results are doubtful; see the notes after them.", "structure": {"origin_choice": 2, "cell": {"a": 11.414}, "sites": [["Mg", "48f", 0.4293, 0.125, 0.125], ["Ni", "32e", 0.2057, 0.2057, 0.2057], ["Ga", "16c", 0, 0, 0]], "relaxed_in": "r²SCAN", "starting_structure": "a measured one from the Crystallography Open Database"}, "values": {"sites": {"Mg": {"Vzz_1e21_V_per_m2": -1.36, "asymmetry": 0.42, "isotope": "25Mg", "quadrupole_coupling_size_MHz": 6.54, "highest_NQR_line_MHz": 1.9}, "Ni": {"Vzz_1e21_V_per_m2": -2.4, "asymmetry": 0.0, "isotope": "61Ni", "quadrupole_coupling_size_MHz": 9.4, "highest_NQR_line_MHz": 4.7}, "Ga": {"Vzz_1e21_V_per_m2": -6.84, "asymmetry": 0.0, "Vzz_axis": "along ⟨111⟩", "isotope": "69Ga", "quadrupole_coupling_size_MHz": 28.3, "highest_NQR_line_MHz": 14.1}}}, "ground_state": {"method": "r²SCAN", "program": "our DFT code", "energy_above_hull_meV_per_atom": 0, "magnetic_order": "none"}, "notes_on_the_results": {"notes": ["Among the atoms of Ga, Vzz lies along 4 different directions.", "By Löwdin's projections, Ga's p orbital along the axis of Vzz holds 1.00 electrons, and the two across it 1.09 each on average. These counts move charge from anions to cations, so they compare only between sites with like neighbours, and to about 0.03 electron. In our tests an imbalance of under 0.2 electron followed the gradient poorly.", "At Mg and Ni, a coarser mesh of k-points may change the gradient by up to a quarter, or by 0.04 × 10²¹ V/m² where it is small."]}, "run_times": {"this_property": ["Our DFT code, r²SCAN single point with electric field gradients (24 atoms, 8×8×8 k-mesh): 16 s on 16 vCPUs (AMD EPYC).", "Our DFT code, r²SCAN single point with electric field gradients (24 atoms, 6×6×6 k-mesh): 24 s on 4 vCPUs (AMD EPYC).", "Our DFT code, r²SCAN single point (24 atoms, 6×6×6 k-mesh): 40 s on 4 vCPUs (AMD EPYC).", "Together these used 8.5 vCPU-minutes."]}}